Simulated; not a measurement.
{"formula": "La6CoIn2C", "space_group": "R-3", "property": "orbital make-up of the electronic states", "method": {"name": "r²SCAN, with Löwdin's projections of the states", "program": "our DFT code", "known_error": "In our tests on 61 crystals, our DFT code and VASP agreed within 0.05 eV on a centre and 1 point on a share nine times in ten, but another choice of orbitals often changes a share by 10 to 60% of itself, and typically moves a centre by 0.1 eV, or by 0.3 for an early metal's d and 0.7 for a metal's p."}, "notes": ["Our DFT code projects the states on free atoms' orbitals, made orthogonal by Löwdin's method, and our own script averages over energy, so counts and shares are approximate.", "A shell's centre is the mean energy of the middle 80% of its filled states, over all its element's atoms, and its marks are the means around their 10% and 90% points. Its count includes its share of the bonds, so a formally empty shell has one too.", "Energies are from the Fermi level, and states are counted down to −12 eV, or −17 for La 5d, In 5s, In 5p and C 2p. A shell may have gaps between its marks, so its centre is a mean and needn't be a level. Weight in a distant band can pull a mark far out, and the centre too.", "Densities of states are of both spins, and are converged to about 5%, except beside narrow peaks and in dips. Those at the Fermi level are averaged over about 0.1 eV, so beside a steep edge they take in its tail.", "The rest of the states lies in shells that aren't named, such as most elements' outer s, or in no orbital, as between the atoms. Most metals' empty p shells aren't projected on, so their neighbours' counts and shares take in part of that weight.", "The d shell of La is wide enough to take in part of the neighbours' states, so its weight in the filled states and at the Fermi level can be too high.", "The f shell of La is empty in the free atom, so its count is mixed in from other states, and its weight in the filled states and at the Fermi level depends much on the projection.", "These states are calculated without spin–orbit coupling, which would split In 5p.", "The remaining notes are on the crystal's structure and ground state.", "r²SCAN puts the magnetic metals Cr, Fe and Co too low in energy beside many of their compounds, so one that has been made can seem unstable, most of all where that element is among its competing phases."], "values": {"filled_shells": {"La 5d": {"electrons_per_atom": 2.0, "centre_eV": -1.75, "lower_mark_eV": null, "upper_mark_eV": -0.4}, "La 4f": {"electrons_per_atom": 0.2, "centre_eV": -1.36, "lower_mark_eV": -3.0, "upper_mark_eV": -0.4}, "Co 3d": {"electrons_per_atom": 8.0, "centre_eV": -1.88, "lower_mark_eV": -2.4, "upper_mark_eV": -1.1}, "In 5s": {"electrons_per_atom": 1.3, "centre_eV": -5.09, "lower_mark_eV": -5.4, "upper_mark_eV": -4.5}, "In 5p": {"electrons_per_atom": 2.3, "centre_eV": -1.06, "lower_mark_eV": -2.0, "upper_mark_eV": -0.4}, "C 2p": {"electrons_per_atom": 3.0, "centre_eV": -2.21, "lower_mark_eV": -3.2, "upper_mark_eV": -0.9}}, "states_at_the_fermi_level_per_eV_per_atom": 0.71, "mean_states_per_eV_per_atom_in_ranges_from_the_fermi_level": {"−1.5 to 0 eV": 0.93, "−0.3 to 0 eV": 0.45, "0 to 0.3 eV": 1.0, "0 to 1.5 eV": 1.03}, "shares_at_the_fermi_level_percent": {"La 5d": 70, "In 5p": 9, "La 4f": 7, "Co 3d": 3, "C 2p": 2, "the rest": 9}, "states_at_the_fermi_level_per_eV_per_atom_of_its_element": {"La 5d": 0.83, "La 4f": 0.083, "Co 3d": 0.19, "In 5s": 0.009, "In 5p": 0.31, "C 2p": 0.15}}, "structure": {"cell": {"a": 7.517, "c": 18.204}, "sites": [["La", "18f", 0.0082, 0.4564, 0.2479], ["Co", "3a", 0, 0, 0], ["In", "6c", 0, 0, 0.2513], ["C", "3b", 0, 0, 0.5]], "relaxed_in": "r²SCAN", "starting_structure": "a calculated one from the Alexandria database"}, "ground_state": {"method": "r²SCAN", "program": "our DFT code", "energy_above_hull_meV_per_atom": 83, "magnetic_order": "none"}, "notes_on_the_results": {"notes": ["Part of La 5d lies far down, among the s bands, which pull its lower mark down to −4.9 eV, so that isn't given as a value.", "Within 1.5 eV of the Fermi level the density of states, per eV and atom and averaged over about 0.1 eV, is highest (1.40) at the upper end of that range. Within 1.5 eV of the Fermi level it is lowest (0.36) at −0.25 eV.", "The remaining notes are on the crystal's structure and ground state.", "The crystal's relaxation began in space group P-1 with 10 atoms in the primitive cell, and ended within 0.03 Å of the higher symmetry of space group R-3."]}, "run_times": {"this_property": ["Our DFT code, r²SCAN single point with density of states (10 atoms, 6×6×6 k-mesh, 11×11×11 k-mesh for the density of states): 1.7 min on 16 vCPUs (AMD EPYC)."]}}